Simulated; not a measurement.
{"formula": "MgVP4O12", "space_group": "C2/c", "property": "electronic permittivity and Born charges", "method": {"name": "HSE06 perturbation theory, with the ions held, on the structure from r²SCAN+U (U = 1 eV on V), in its magnetic order", "program": "dft", "known_error": "In our tests of HSE06 on 15 magnetic insulators, beside four in which it gave no value or didn't finish, the electronic permittivity was typically 6% from the measured one, and no crystal's mean error was much over 10%, except in two compounds of Eu, whose values were 20 and 51% too high."}, "notes": ["The indices and the reflectance, at normal incidence, hold well below the gap and above the vibrations, and the polarisability is by Clausius and Mossotti's relation. A single permittivity is a mean over directions, and the single index and the reflectance follow from the mean electronic permittivity. The principal indices are listed lowest first, and the birefringence is their spread.", "Tensors have x along a and y in the plane of a and b, and a Born tensor is that of the atom at its site's listed position, with a row for each direction of the field. An element's sites are numbered in the structure's order.", "The structure's stability wasn't tested in HSE06.", "The remaining notes are on the crystal's structure and ground state.", "In our tests on oxides, the gap in r²SCAN with a U missed measured ones by 0.5 eV on average, and was about as often too wide as too narrow.", "r²SCAN+U can choose the wrong magnetic order, or give one to a crystal that really has none."], "caution": "The crystal's structure or ground state is in some doubt; see the notes after the results.", "values": {"electronic_permittivity": 2.54, "refractive_index": 1.59, "principal_refractive_indices": [1.584, 1.598, 1.602], "birefringence": 0.018, "reflectance_below_the_gap": 0.052, "electronic_polarisability_Å3_per_formula_unit": 17.6, "electronic_permittivity_tensor": [[2.51, 0, 0.01], [0, 2.57, 0], [0.01, 0, 2.55]], "born_charges_e": [{"site": "Mg", "mean": 2.42, "tensor": [[2.39, 0, -0.11], [0, 2.43, 0], [0.05, 0, 2.43]]}, {"site": "V", "mean": 2.08, "tensor": [[2.04, -0.03, -0.19], [-0.11, 1.95, 0.03], [-0.26, 0.31, 2.24]]}, {"site": "P1", "mean": 3.58, "tensor": [[3.51, 0.24, 0.14], [-0.34, 3.84, 0.13], [0.33, -0.21, 3.39]]}, {"site": "P2", "mean": 3.64, "tensor": [[3.4, -0.61, 0.4], [-0.02, 3.76, 0.32], [0.24, 0.31, 3.76]]}, {"site": "O1", "mean": -1.47, "tensor": [[-1.22, -0.39, 0.28], [-0.31, -1.83, 0.5], [0.17, 0.49, -1.37]]}, {"site": "O2", "mean": -1.55, "tensor": [[-2.02, -0.06, 0.23], [-0.34, -1.2, 0.34], [0.25, 0.17, -1.42]]}, {"site": "O3", "mean": -1.7, "tensor": [[-1.52, 0.69, -0.54], [0.76, -2.06, 0.85], [-0.58, 0.84, -1.53]]}, {"site": "O4", "mean": -1.67, "tensor": [[-1.4, 0.63, -0.62], [0.5, -1.84, 0.81], [-0.56, 0.85, -1.78]]}, {"site": "O5", "mean": -1.59, "tensor": [[-1.97, -0.6, 0.12], [-0.45, -1.49, 0.42], [-0.04, 0.31, -1.32]]}, {"site": "O6", "mean": -1.48, "tensor": [[-1.0, 0.21, 0.14], [0.23, -1.38, -0.69], [0.3, -0.72, -2.07]]}]}, "structure": {"cell": {"a": 11.82, "b": 8.289, "c": 10.165, "beta": 119.17}, "sites": [["Mg", "4e", 0, 0.5489, 0.25], ["V", "4c", 0.25, 0.25, 0], ["P", "8f", 0.01, 0.2397, 0.479], ["P", "8f", 0.1967, 0.0105, 0.6933], ["O", "8f", 0.0279, 0.379, 0.4021], ["O", "8f", 0.0443, 0.2641, 0.9152], ["O", "8f", 0.0757, 0.1067, 0.1439], ["O", "8f", 0.1454, 0.1483, 0.5671], ["O", "8f", 0.1995, 0.423, 0.8236], ["O", "8f", 0.2309, 0.0759, 0.8424]], "relaxed_in": "r²SCAN+U (U = 1 eV on V)", "starting_structure": "a calculated one from the Materials Project"}, "ground_state": {"method": "r²SCAN+U", "program": "dft", "energy_above_hull_meV_per_atom": 8, "magnetic_order": "ferromagnetic", "kind_of_order_is_decided_in_this_method": false}, "notes_on_the_results": {"notes": ["The remaining notes are on the crystal's structure and ground state.", "The magnetic order is undecided, since the lowest states are too close to rank with confidence."]}, "run_times": {"this_property": ["HSE06 single point (36 atoms, 15 k-points, spin-polarised): 46 s on 16 vCPUs (Intel Xeon).", "HSE06 DFPT permittivity and Born charges with their ground state (36 atoms, 15 k-points, further k-points of its own for the field's response, spin-polarised): 14 min on 32 vCPUs (Intel Xeon).", "Together these used 7.8 vCPU-hours."]}}